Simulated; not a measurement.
{"layers_of": "(CH3)3CN", "formula": "C4H9N", "series": "Only the coverage changes.", "face": "TaSi₂(10-12)", "about": "Part of a network of reactions for the thermal atomic layer deposition of TaSi2 on itself. The slab was cut from the crystal at rev-vdW-DF2's lattice (a = 4.800, c = 6.586 Å), and is 7.6 Å thick, with its lowest 52% of atoms held and Si outermost. In rev-vdW-DF2 it had the lowest surface energy of 24 endings of 6 low-index faces that aren't polar, each in its smallest cell, at chemical potentials midway between those of the film's equilibria with its two neighbouring solids. In rev-vdW-DF2's tests of this slab with Cl, CO and an adatom, a finer k-mesh than the energies' moved an energy of adsorption by up to 0.009 eV (0.6%), a wider cell (where the site was the same) by 0.01 eV (0.7%), and more held layers by 0.06 eV (3.8%), where the percentages are of those energies' mean size.", "method": "Plane-wave PAW DFT in our DFT code. rev-vdW-DF2 made the structures and vibrations, from starts that learned potentials proposed, and r²SCAN+rVV10, optB88-vdW and RPBE are single points on those structures. optB88-vdW is close kin to rev-vdW-DF2, so their agreement shows little. RPBE has no dispersion, so it binds large fragments too weakly, to the slab and to each other. A star marks what is adsorbed. Energies are electronic, with no zero-point energy unless they say so. PET-MAD ran with D3 dispersion. The slab is Ta36Si80, with its lowest 60 atoms held, in a cell of 2.04 nm² by 27.5 Å, with a dipole correction. Its k-mesh is 2×2 shifted for structures and 2×2 shifted for energies, which are extrapolated from a Gaussian smearing of 0.2 eV. Each energy had a search for lower electronic states. rev-vdW-DF2's also tested for a magnet, and the other methods have spin only where it found one. Each layer is the lowest that was found with every copy whole and touching the slab, and with no atom of the slab over about 1.8 Å from its site. It has to repeat with the cell, so an order that doesn't fit is missed. Copies may not come within bonding distance, of about 1.25 single bonds, except by metal, Si or B atoms, or as bare P. Nothing here tests a layer against breaking up, or against a compound of the film. The cell holds only a few copies, and some counts can't pack evenly in it. So where the binding jumps, and by how much, depends on the cell as well as on the ligand. ", "known_errors": ["Against 9 binding energies of H, O and small molecules on Ru, Rh and Ir, derived from measurements, the mean absolute error was 0.33 eV (29% of the mean size) in rev-vdW-DF2, 0.49 (43%) in r²SCAN+rVV10, 0.33 (29%) in optB88-vdW and 0.29 (25%) in RPBE. In rev-vdW-DF2, all of them were too strong. RPBE's error is mostly that of NH₃ and two alkanes, which it binds too weakly or not at all. In rev-vdW-DF2, 7 differences between them of over 0.2 eV (0.61 on average) were 25% off, and 100% had the right sign. So rev-vdW-DF2 missed our pass mark (0.2 eV and 25%, with differences under 50% off and 85% right in sign). Trends between faces are barely tested. No measured case had a halogen, a precursor or a large ligand, or was on Mo or a compound.", "Against the 7 densest layers seen in vacuum on Ru and Rh, the mean absolute error was 0.10 of a layer (17% of the mean size) in rev-vdW-DF2, 0.14 (23%) in r²SCAN+rVV10, 0.10 (17%) in optB88-vdW and 0.08 (14%) in RPBE. Ours end where one more molecule binds by under 30 kT, partly at assumed temperatures, and Cl's and Br's were 56% and 31% too dense in rev-vdW-DF2, though slow sticking may limit the measured ones. Against 2 measured falls of binding with coverage on Ru, the mean absolute error was 0.18 eV (41% of the mean size) in rev-vdW-DF2, 0.15 (34%) in r²SCAN+rVV10, 0.18 (40%) in optB88-vdW and 0.07 (16%) in RPBE. So rev-vdW-DF2 met our pass mark (20% in the layers, and 0.2 eV and 50% in the falls). No measured case was of a large ligand, or on Mo or a compound.", "For 42 random fragments and faces, a search twice as long from another seed differed by 0.010 eV a copy on average over 216 counts (4% of their mean change with coverage), and 0.24 at worst, where no atom of the slab had moved by over 0.8 Å. Where one had, it was 0.037 eV a copy on average over 69 counts (11% of their mean change with coverage), and 0.23 at worst.", "In 54 random cases with no spin in the narrower cells, VASP's r²SCAN+rVV10 gave the changes in a copy's mean energy with coverage within 0.011 eV of this program's on average (2.4% of their mean size), and 0.05 eV at worst."], "search": "At each count the learned potential PET-MAD began 48 to 96 relaxations, of ordered and random arrangements and of changes to the lowest. Another learned potential also ranked the lowest, with short anneals. DFT relaxed up to 5 of each count, and a lower one may exist.", "reaction": "4 CH4(g) + NH3(g) → (CH3)3CN* + 5 H2(g)", "how_to_read": "A further copy's energy is the mean for those added since the row before. Structures have z from the clean slab's highest atom, and leave out H. Distances between copies leave out H.", "clean_face_in_rev-vdW-DF2": {"sides_Å": [[14.3, 0.0], [-1.42, 14.23]], "repeats_of_its_smallest_cell": 4, "work_function_eV": 4.95, "highest_atoms_Å": "Si 9.14 9.57 -2.36; Si 5.92 6.01 -2.36; Si 2.70 2.46 -2.36; Si 12.36 13.13 -2.36; Si 12.09 8.48 -1.91; Si 8.87 4.92 -1.91; Si 5.65 1.36 -1.91; Si 1.01 12.04 -1.91; Si 13.63 5.48 -1.41; Si 10.40 1.93 -1.41; Si 5.76 12.60 -1.41; Si 2.54 9.04 -1.41; Ta 0.28 1.41 -1.59; Ta 9.94 12.09 -1.59; Ta 6.72 8.53 -1.59; Ta 3.50 4.97 -1.59; Ta 9.76 7.35 -1.23; Ta 6.54 3.79 -1.23; Ta 3.32 0.23 -1.23; Ta 12.98 10.90 -1.23; Ta 11.13 4.47 -0.78; Ta 7.91 0.92 -0.78; Ta 3.27 11.59 -0.78; Ta 0.05 8.03 -0.78; Si 1.13 3.82 -0.67; Si 12.21 0.26 -0.67; Si 7.57 10.94 -0.67; Si 4.35 7.38 -0.67; Si 10.60 9.78 -0.38; Si 7.37 6.22 -0.38; Si 4.16 2.67 -0.38; Si -0.49 13.34 -0.38; Si 12.76 2.64 -0.04; Si 8.11 13.32 -0.04; Si 4.89 9.76 -0.04; Si 1.67 6.20 -0.04; Si 12.09 6.87 0.00; Si 8.87 3.32 0.00; Si 4.22 13.99 0.00; Si 1.00 10.43 0.00"}, "layers": [{"copies": 1, "per_nm²": 0.5, "each_further_copy_eV": {"rev-vdW-DF2": 1.52, "r²SCAN+rVV10": 1.87, "optB88-vdW": 1.43, "RPBE": 3.49, "range": "2.06 eV, 99% of their mean size (0.44 eV without RPBE)", "signs": "agree"}, "in_rev-vdW-DF2": {"copies_by_their_bonds": {"N to 1 Si and 2 Ta": 1}, "bonds_to_the_slab_Å": {"N–Si": "1.76", "N–Ta": "2.23 to 2.35"}, "mean_bader_charge_e": -1.3, "work_function_eV": 4.61, "largest_move_of_a_slab_atom_Å": 0.23, "structure_Å": "C 13.01 14.46 2.32; C 14.38 14.86 1.76; C 14.65 16.31 2.12; C 15.45 13.96 2.39; N 14.41 14.64 0.24"}}, {"copies": 2, "per_nm²": 1.0, "each_further_copy_eV": {"rev-vdW-DF2": 1.56, "r²SCAN+rVV10": 1.91, "optB88-vdW": 1.47, "RPBE": 3.53, "range": "2.06 eV, 97% of their mean size (0.44 eV without RPBE)", "signs": "agree"}, "mean_of_all_copies_eV": {"rev-vdW-DF2": 1.54, "r²SCAN+rVV10": 1.89, "optB88-vdW": 1.45, "RPBE": 3.51}, "in_rev-vdW-DF2": {"copies_by_their_bonds": {"N to 1 Si and 2 Ta": 2}, "bonds_to_the_slab_Å": {"N–Si": "1.76", "N–Ta": "2.23 to 2.35"}, "to_the_nearest_other_copy_Å": "7.11", "mean_bader_charge_e": -1.31, "work_function_eV": 4.31, "largest_move_of_a_slab_atom_Å": 0.23, "structure_Å": "C 2.58 -0.26 2.39; C 1.49 0.62 1.76; C 0.13 0.20 2.32; C 1.75 2.08 2.13; N 1.53 0.40 0.24; C 6.56 7.34 2.31; C 7.94 7.74 1.76; C 8.22 9.19 2.13; C 9.00 6.84 2.39; N 7.97 7.52 0.24"}}, {"copies": 3, "per_nm²": 1.5, "each_further_copy_eV": {"rev-vdW-DF2": 1.74, "r²SCAN+rVV10": 2.16, "optB88-vdW": 1.54, "RPBE": 3.53, "range": "1.99 eV, 89% of their mean size (0.62 eV without RPBE)", "signs": "agree"}, "mean_of_all_copies_eV": {"rev-vdW-DF2": 1.61, "r²SCAN+rVV10": 1.98, "optB88-vdW": 1.48, "RPBE": 3.52}, "in_rev-vdW-DF2": {"copies_by_their_bonds": {"N to 1 Si and 2 Ta": 2, "N to 1 Si and 1 Ta": 1}, "bonds_to_the_slab_Å": {"N–Si": "1.75 to 1.81", "N–Ta": "2.05 to 2.36"}, "to_the_nearest_other_copy_Å": "4.03 to 5.47", "mean_bader_charge_e": -1.27, "work_function_eV": 4.12, "largest_move_of_a_slab_atom_Å": 0.64, "structure_Å": "C 2.47 -0.40 2.36; C 1.45 0.56 1.74; C 0.08 0.25 2.35; C 1.80 2.00 2.10; N 1.46 0.31 0.21; C 6.60 7.29 2.36; C 7.94 7.67 1.73; C 8.21 9.13 2.09; C 9.03 6.79 2.35; N 7.94 7.41 0.21; C 6.43 -0.78 3.10; C 6.83 0.57 2.47; C 8.25 0.92 2.91; C 5.88 1.68 2.94; N 6.74 0.46 1.00"}}, {"copies": 4, "per_nm²": 2.0, "each_further_copy_eV": {"rev-vdW-DF2": 1.66, "r²SCAN+rVV10": 2.01, "optB88-vdW": 1.49, "RPBE": 3.45, "range": "1.96 eV, 91% of their mean size (0.52 eV without RPBE)", "signs": "agree"}, "mean_of_all_copies_eV": {"rev-vdW-DF2": 1.62, "r²SCAN+rVV10": 1.99, "optB88-vdW": 1.48, "RPBE": 3.5}, "in_rev-vdW-DF2": {"copies_by_their_bonds": {"N to 1 Si and 1 Ta": 2, "N to 1 Si and 2 Ta": 2}, "bonds_to_the_slab_Å": {"N–Si": "1.75 to 1.81", "N–Ta": "2.05 to 2.35"}, "to_the_nearest_other_copy_Å": "4.02 to 4.03", "mean_bader_charge_e": -1.26, "work_function_eV": 3.96, "largest_move_of_a_slab_atom_Å": 0.68, "structure_Å": "C 12.89 6.32 3.10; C 13.27 7.68 2.48; C 14.69 8.05 2.91; C 12.30 8.78 2.95; N 13.18 7.57 1.00; C 6.45 -0.80 3.10; C 6.82 0.56 2.48; C 8.25 0.93 2.91; C 5.86 1.66 2.95; N 6.74 0.46 1.00; C 2.46 -0.42 2.36; C 1.45 0.54 1.74; C 0.07 0.24 2.35; C 1.80 1.98 2.11; N 1.46 0.29 0.21; C 8.24 9.10 2.11; C 7.89 7.66 1.74; C 8.91 6.69 2.36; C 6.52 7.35 2.35; N 7.90 7.41 0.21"}}, {"copies": 5, "per_nm²": 2.5, "each_further_copy_eV": {"rev-vdW-DF2": 2.05, "r²SCAN+rVV10": 2.25, "optB88-vdW": 1.94, "RPBE": 4.26, "range": "2.32 eV, 88% of their mean size (0.31 eV without RPBE)", "signs": "agree"}, "mean_of_all_copies_eV": {"rev-vdW-DF2": 1.71, "r²SCAN+rVV10": 2.04, "optB88-vdW": 1.57, "RPBE": 3.65}, "in_rev-vdW-DF2": {"copies_by_their_bonds": {"N to 2 Si and 1 Ta": 3, "N to 1 Si and 1 Ta": 2}, "bonds_to_the_slab_Å": {"N–Si": "1.73 to 1.99", "N–Ta": "2.07 to 2.39"}, "to_the_nearest_other_copy_Å": "3.63 to 3.87", "mean_bader_charge_e": -1.36, "work_function_eV": 3.72, "largest_move_of_a_slab_atom_Å": 0.56, "structure_Å": "C 6.63 11.08 2.52; C 7.06 9.78 1.83; C 8.54 9.51 2.10; C 6.25 8.61 2.40; N 6.77 9.94 0.33; C 0.10 12.60 2.89; C -0.93 11.80 2.09; C -2.34 12.39 2.24; C -0.96 10.36 2.62; N -0.52 11.82 0.64; C 7.88 0.79 3.13; C 6.49 0.80 2.47; C 5.60 -0.24 3.16; C 5.82 2.17 2.62; N 6.65 0.48 1.04; C 8.48 4.60 3.05; C 9.91 4.54 2.49; C 10.70 3.42 3.20; C 10.59 5.88 2.79; N 9.89 4.26 1.04; C 2.10 2.59 2.12; C 0.62 2.86 1.83; C -0.19 1.73 2.45; C 0.22 4.21 2.44; N 0.34 2.90 0.32"}}, {"copies": 6, "per_nm²": 2.9, "each_further_copy_eV": {"rev-vdW-DF2": 2.31, "r²SCAN+rVV10": 2.57, "optB88-vdW": 2.14, "RPBE": 4.75, "range": "2.61 eV, 89% of their mean size (0.43 eV without RPBE)", "signs": "agree"}, "mean_of_all_copies_eV": {"rev-vdW-DF2": 1.81, "r²SCAN+rVV10": 2.13, "optB88-vdW": 1.67, "RPBE": 3.84}, "in_rev-vdW-DF2": {"copies_by_their_bonds": {"N to 2 Si and 1 Ta": 4, "N to 1 Si and 1 Ta": 2}, "bonds_to_the_slab_Å": {"N–Si": "1.72 to 1.98", "N–Ta": "2.07 to 2.53"}, "to_the_nearest_other_copy_Å": "3.29 to 3.66", "mean_bader_charge_e": -1.39, "work_function_eV": 3.53, "largest_move_of_a_slab_atom_Å": 0.51, "structure_Å": "C 3.46 5.16 2.48; C 3.92 6.47 1.86; C 3.19 7.64 2.54; C 5.42 6.54 2.08; N 3.59 6.50 0.36; C 10.65 5.83 2.81; C 9.90 4.53 2.50; C 8.46 4.68 3.00; C 10.61 3.38 3.25; N 9.91 4.23 1.05; C -0.39 1.56 2.38; C 0.49 2.67 1.82; C 0.09 3.99 2.48; C 1.93 2.28 2.10; N 0.27 2.82 0.31; C 7.96 0.87 3.09; C 6.56 0.71 2.49; C 5.84 -0.45 3.18; C 5.74 2.00 2.72; N 6.68 0.45 1.04; C 0.05 12.61 2.91; C -0.93 11.75 2.11; C -2.37 12.23 2.27; C -0.86 10.31 2.63; N -0.52 11.81 0.66; C 8.02 11.31 2.34; C 7.29 10.03 1.92; C 8.20 8.84 2.19; C 6.04 9.94 2.80; N 6.88 10.10 0.43"}}, {"copies": 7, "per_nm²": 3.4, "each_further_copy_eV": {"rev-vdW-DF2": 3.41, "r²SCAN+rVV10": 3.69, "optB88-vdW": 3.26, "RPBE": 5.97, "range": "2.71 eV, 66% of their mean size (0.43 eV without RPBE)", "signs": "agree"}, "mean_of_all_copies_eV": {"rev-vdW-DF2": 2.04, "r²SCAN+rVV10": 2.35, "optB88-vdW": 1.9, "RPBE": 4.14}, "in_rev-vdW-DF2": {"copies_by_their_bonds": {"N to 2 Si and 1 Ta": 4, "N to 1 Si and 1 Ta": 3}, "bonds_to_the_slab_Å": {"N–Si": "1.69 to 2.02", "N–Ta": "2.09 to 2.36"}, "to_the_nearest_other_copy_Å": "3.25 to 3.39", "mean_bader_charge_e": -1.35, "work_function_eV": 3.47, "largest_move_of_a_slab_atom_Å": 0.34, "structure_Å": "C 8.09 6.01 2.71; C 7.09 5.01 2.10; C 5.63 5.47 2.21; C 7.23 3.70 2.86; N 7.43 4.84 0.65; C 11.89 11.08 2.26; C 13.14 11.95 2.11; C 14.20 11.39 3.07; C 12.76 13.38 2.51; N 13.67 11.94 0.68; C 13.86 4.69 2.34; C 12.62 3.82 2.41; C 13.06 2.54 3.16; C 11.55 4.58 3.19; N 12.15 3.56 1.03; C 4.50 1.92 3.03; C 3.55 1.22 2.07; C 2.21 1.96 2.13; C 3.40 -0.22 2.52; N 4.08 1.25 0.66; C 6.20 8.76 2.48; C 6.92 9.94 1.84; C 6.31 11.22 2.41; C 8.41 9.85 2.15; N 6.68 9.93 0.33; C 0.24 7.81 3.27; C 1.51 7.53 2.44; C 2.33 6.37 3.02; C 2.41 8.77 2.49; N 1.14 7.24 1.03; C 8.85 13.45 3.02; C 7.88 14.51 2.50; C 6.58 14.52 3.32; C 8.57 15.85 2.62; N 7.57 14.31 1.06"}}, {"copies": 8, "per_nm²": 3.9, "each_further_copy_eV": {"rev-vdW-DF2": 2.98, "r²SCAN+rVV10": 3.22, "optB88-vdW": 2.78, "RPBE": 5.69, "range": "2.91 eV, 79% of their mean size (0.44 eV without RPBE)", "signs": "agree"}, "mean_of_all_copies_eV": {"rev-vdW-DF2": 2.15, "r²SCAN+rVV10": 2.46, "optB88-vdW": 2.01, "RPBE": 4.33}, "in_rev-vdW-DF2": {"copies_by_their_bonds": {"N to 2 Si and 1 Ta": 4, "N to 1 Si and 1 Ta": 4}, "bonds_to_the_slab_Å": {"N–Si": "1.72 to 2.02", "N–Ta": "2.10 to 2.35"}, "to_the_nearest_other_copy_Å": "3.23 to 3.27", "mean_bader_charge_e": -1.33, "work_function_eV": 3.4, "largest_move_of_a_slab_atom_Å": 0.41, "structure_Å": "C 11.60 11.64 2.03; C 13.01 12.21 2.06; C 13.82 11.45 3.11; C 12.86 13.68 2.47; N 13.66 12.05 0.68; C 9.73 6.80 2.36; C 10.18 8.23 2.09; C 11.35 8.55 3.06; C 9.01 9.18 2.33; N 10.60 8.34 0.64; C 3.29 -0.31 2.36; C 3.74 1.12 2.09; C 4.91 1.43 3.06; C 2.57 2.06 2.33; N 4.16 1.22 0.64; C 10.87 0.73 2.35; C 9.52 0.03 2.40; C 8.58 0.84 3.29; C 9.80 -1.36 3.01; N 8.98 -0.05 1.02; C 5.64 10.00 2.93; C 4.57 10.99 2.44; C 5.16 12.39 2.58; C 3.30 10.91 3.33; N 4.27 10.73 1.01; C 1.94 5.76 3.01; C 1.66 7.14 2.40; C 0.72 7.95 3.29; C 3.01 7.85 2.35; N 1.12 7.07 1.02; C 6.42 6.56 2.47; C 6.57 5.09 2.05; C 5.16 4.52 2.03; C 7.37 4.33 3.11; N 7.22 4.93 0.68; C 13.02 5.27 2.58; C 12.44 3.87 2.44; C 13.50 2.89 2.93; C 11.17 3.79 3.33; N 12.14 3.62 1.01"}}, {"copies": 9, "per_nm²": 4.4, "mean_of_all_copies_eV": {"rev-vdW-DF2": 2.67, "r²SCAN+rVV10": 3.02, "optB88-vdW": 2.5, "RPBE": 4.91}, "in_rev-vdW-DF2": {"copies_by_their_bonds": {"N to 2 Si and 1 Ta": 3, "N to 1 Si and 2 Ta": 2, "N to 1 Si and 1 Ta": 2, "N to 1 Ta": 1, "N to 1 Si": 1}, "bonds_to_the_slab_Å": {"N–Si": "1.60 to 1.96", "N–Ta": "1.83 to 2.44"}, "to_the_nearest_other_copy_Å": "2.85 to 3.29", "mean_bader_charge_e": -1.27, "work_function_eV": 3.53, "largest_move_of_a_slab_atom_Å": 1.3, "structure_Å": "C 2.84 2.66 2.30; C 3.38 1.26 2.00; C 2.25 0.25 2.07; C 4.41 0.90 3.06; N 4.03 1.25 0.63; C 7.34 0.24 3.98; C 8.46 0.77 3.06; C 9.06 2.03 3.71; C 9.58 -0.27 3.05; N 8.08 0.95 1.67; C 5.16 5.57 1.89; C 6.48 4.84 2.04; C 6.17 3.40 2.35; C 7.13 5.39 3.34; N 7.27 4.89 0.75; C 10.39 5.03 2.88; C 10.54 6.36 2.18; C 9.28 7.17 2.21; C 11.60 7.14 2.95; N 10.90 6.17 0.71; C 14.46 2.32 4.17; C 12.93 2.23 4.04; C 12.54 0.83 4.54; C 12.30 3.26 5.00; N 12.53 2.44 2.67; C 2.87 9.52 2.58; C 2.19 10.88 2.52; C 0.87 10.82 3.29; C 3.04 11.93 3.24; N 2.00 11.23 1.08; C 11.72 10.41 2.48; C 11.57 11.66 1.63; C 10.43 12.55 2.09; C 12.80 12.52 1.85; N 11.38 11.25 0.18; C -0.08 5.32 2.26; C 0.86 6.52 2.41; C 0.32 7.57 3.38; C 2.16 5.99 3.02; N 1.13 7.09 1.06; C 6.41 8.66 2.34; C 6.91 10.00 1.83; C 6.10 11.12 2.47; C 8.36 10.21 2.24; N 6.74 10.06 0.31"}}, {"copies": 10, "per_nm²": 4.9, "mean_of_all_copies_eV": {"rev-vdW-DF2": 3.11, "r²SCAN+rVV10": 3.49, "optB88-vdW": 2.93, "RPBE": 5.43}, "in_rev-vdW-DF2": {"copies_by_their_bonds": {"N to 2 Si and 1 Ta": 4, "N to 1 Si and 2 Ta": 2, "N to 1 Si and 1 Ta": 2, "N to 1 Si": 2}, "bonds_to_the_slab_Å": {"N–Si": "1.62 to 1.92", "N–Ta": "2.05 to 2.36"}, "to_the_nearest_other_copy_Å": "2.85 to 3.05", "mean_bader_charge_e": -1.34, "work_function_eV": 3.56, "largest_move_of_a_slab_atom_Å": 1.19, "structure_Å": "C 11.68 5.46 2.77; C 10.80 6.50 2.12; C 9.36 6.37 2.54; C 11.29 7.86 2.56; N 10.91 6.36 0.63; C 4.98 5.43 1.63; C 6.30 4.79 1.97; C 6.00 3.34 2.26; C 6.75 5.40 3.32; N 7.23 4.86 0.74; C 11.42 12.56 1.62; C 12.73 11.91 1.96; C 12.43 10.46 2.25; C 13.17 12.51 3.32; N 13.67 11.98 0.74; C 0.42 8.10 3.40; C 1.29 9.11 2.65; C 1.32 10.31 3.61; C 2.78 8.80 2.45; N 0.70 9.34 1.28; C 3.80 12.57 2.78; C 2.93 13.62 2.13; C 1.49 13.51 2.53; C 3.43 14.98 2.57; N 3.05 13.48 0.63; C 0.89 5.50 4.94; C 2.21 5.48 4.08; C 3.18 6.54 4.67; C 2.88 4.13 4.42; N 1.98 5.68 2.65; C 8.30 0.98 3.40; C 9.17 1.98 2.65; C 9.21 3.18 3.61; C 10.66 1.67 2.44; N 8.57 2.22 1.28; C -0.04 1.21 2.13; C 0.54 2.54 1.70; C -0.18 3.53 2.60; C 2.04 2.50 1.90; N 0.27 2.83 0.24; C 6.37 8.33 2.12; C 6.97 9.65 1.71; C 6.25 10.65 2.60; C 8.46 9.60 1.90; N 6.70 9.94 0.24; C 9.31 11.23 4.43; C 8.65 12.59 4.08; C 9.62 13.65 4.68; C 7.33 12.61 4.94; N 8.42 12.79 2.65"}}], "denser_layers": "The search stopped once further copies bound over 3.5 eV more weakly than a lone one on PET-MAD. Beyond 8 in the cell further copies bind over 3.5 eV more weakly than a lone one in rev-vdW-DF2, so those rows are forced packings. A real layer may saturate well before that, or take up more by rebuilding the face further.", "unevenness": "In rev-vdW-DF2 these counts lie above patches of a thinner and a denser layer: 7 (0.22 eV a cell). Either the copies gather into islands, or the denser layer rebuilds the face, or the cell or the search missed a lower arrangement.", "whether_the_methods_agree_on_further_copies": {"margin_eV": 0.05, "on_each_member's_sign": {"agree": 8, "disagree": 0}, "on_each_pair's_order": {"agree": 22, "disagree": 1, "too_close_to_tell": 5}}, "doubts": ["Some of these results are doubtful; see the notes after them."], "notes_on_the_results": {"doubts": ["With 9, 10 in the cell, atoms of the slab move by up to 1.3 Å, which the listed structures don't show. So those energies include a lifting of atoms or a rebuilding of the face, which wasn't searched for itself. They can lie several eV a cell above the lowest, so no further copy's energy is listed between such a row and the next."]}, "run_times": ["a search for a fragment's layers with the learned potential PET-MAD (256 atoms): 9,537 s on 16 vCPUs (AMD EPYC).", "anneals by molecular dynamics, and relaxations with a learned potential, and not DFT, 10 runs (130 to 256 atoms): 110 to 164 s each on one shared H100.", "relaxations with a learned potential, and not DFT, 10 runs (130 to 256 atoms): 2 to 3 s each on one shared H100.", "rev-vdW-DF2 relaxation of a slab in our DFT code, 42 runs (116 to 256 atoms): 119 to 1,296 s each on 16 vCPUs (AMD EPYC, Intel Xeon).", "rev-vdW-DF2 single point on a slab in our DFT code, with a search for lower electronic states, 12 runs (116 to 256 atoms): 71 to 597 s each on 16 vCPUs (AMD EPYC, Intel Xeon).", "r²SCAN+rVV10 single point on a slab in our DFT code, with a search for lower electronic states, 11 runs (116 to 256 atoms): 190 to 346 s each on 16 vCPUs (AMD EPYC, Intel Xeon).", "optB88-vdW single point on a slab in our DFT code, with a search for lower electronic states, 11 runs (116 to 256 atoms): 76 to 189 s each on 16 vCPUs (AMD EPYC, Intel Xeon).", "RPBE single point on a slab in our DFT code, with a search for lower electronic states, 11 runs (116 to 256 atoms): 60 to 119 s each on 16 vCPUs (AMD EPYC)."]}